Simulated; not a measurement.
{"formula": "YBO3", "space_group": "Ama2", "property": "spin–orbit splittings at the band edges", "method": {"name": "r²SCAN with spin–orbit coupling", "program": "dft", "known_error": "In our tests on 11 semiconductors with no atom heavier than tellurium, r²SCAN's split-off energies were typically 5% under the measured ones (in Carrier and Wei, arXiv:cond-mat/0403409), while its gaps are usually too narrow, and its spin splittings have had only one test against measurement (Sakano et al., arXiv:1205.3005)."}, "notes": ["The bands, and so the gap, were made self-consistent with spin–orbit coupling, with no atom moved.", "Coordinates of k are in the reciprocal axes of the conventional cell.", "The remaining notes are on the crystal's structure and ground state.", "The gap in r²SCAN is typically 20 to 30% too narrow, by our tests."], "structure": {"cell": {"a": 8.481, "b": 6.446, "c": 4.325}, "sites": [["Y", "4a", 0, 0, 0], ["B", "4b", 0.25, 0.1377, 0.4349], ["O", "4b", 0.25, 0.0743, 0.1334], ["O", "8c", 0.104, 0.1703, 0.5681]], "relaxed_in": "r²SCAN", "starting_structure": "a calculated one from the Materials Project"}, "values": {"r²SCAN_gap_without_the_coupling_eV": 5.21, "r²SCAN_gap_with_the_coupling_eV": 5.21, "valence_top_at": "near k = (0, 1, 0.22)", "conduction_bottom_at": "Γ", "valence_spin_splitting_meV": 0, "conduction_spin_splitting_meV": 0, "conduction_spin_splitting_coefficient_α_eV_Å": "under 0.05"}, "ground_state": {"method": "r²SCAN", "program": "dft", "energy_above_hull_meV_per_atom": 86, "magnetic_order": "none"}, "notes_on_the_results": {"notes": ["Without the coupling, neither edge is a threefold level that lies clear of the other bands, so no split-off energy is given.", "Spins at the valence edge: the band's two branches lie within 1 meV of each other. The edge is a valley away from the k-points at which time reversal makes them meet, so it has no linear coefficient.", "Spins at the conduction edge: the band's two branches lie within 1 meV of each other. Near Γ they have no splitting that is linear in k, or one with a coefficient under 0.05 eV Å. The fit gives about 0.015, which is too small to be resolved here.", "The remaining notes are on the crystal's structure and ground state.", "The crystal lies 86 meV per atom above another structure of this formula, one from the Materials Project in space group Cmcm."]}, "run_times": {"this_property": ["r²SCAN+SOC single point with band energies (10 atoms, 108 k-points, with a search for the band edges over many further k-points): 25 s on 16 vCPUs (Intel Xeon)."]}}